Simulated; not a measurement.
{"formula": "KBePO4", "space_group": "Pna2_1", "property": "point defect", "of": {"defect": "Al on Be's site"}, "method": {"name": "HSE06 supercell at one k-point, with the atoms held where r²SCAN left them after a search in PBEsol, and corrected for its size", "program": "VASP 6.6.1, with our DFT code for the band gap and the permittivities, and pydefect 0.10.1 for the correction"}, "notes": ["Charges from +1 to −1 were calculated, in a supercell of 56 atoms whose images lie 9.7 Å apart. There, at one mean-value k-point, away from Γ, VASP relaxed twelve defect structures with PBEsol, and then, with r²SCAN, the best at each charge that the defect held. A relaxation stops, often at its first step in the second functional, once it is predicted to gain under 4 meV more in the first or 8 meV in the second, and that gain is counted. One that runs out of steps may have up to 50 meV left. The size correction (after Kumagai and Oba) uses a static permittivity of 6.0 to 7.0 by axis.", "Only the nearest neighbours are listed, so longer bonds may be left out.", "The remaining notes are on the crystal's structure and ground state.", "The gap in r²SCAN is typically 20 to 30% too narrow, by our tests."], "caution": "Some of these results are doubtful; see the notes after them.", "structure": {"cell": {"a": 8.342, "b": 8.503, "c": 4.93}, "sites": [["K", "4a", 0.0019, 0.2133, 0], ["Be", "4a", 0.1836, 0.4113, 0.5112], ["P", "4a", 0.191, 0.5813, 0.0126], ["O", "4a", 0.009, 0.5914, 0.0126], ["O", "4a", 0.241, 0.2388, 0.6096], ["O", "4a", 0.2474, 0.043, 0.2255], ["O", "4a", 0.2486, 0.4513, 0.2085]], "relaxed_in": "r²SCAN", "starting_structure": "a measured one from the Crystallography Open Database"}, "values": {"host_band_gap_eV": 7.21, "stable_charges": [1, -1], "transition_levels": [{"charges": "+1/-1", "above_valence_band_eV": 5.7, "below_conduction_band_eV": 1.51}]}, "ground_state": {"method": "r²SCAN", "program": "our DFT code", "energy_above_hull_meV_per_atom": 0, "magnetic_order": "none"}, "notes_on_the_results": {"notes": ["VASP then ran HSE06 on three of the defect's structures and on the perfect cell, with the atoms held. Those are the states that were stable in r²SCAN or might become so, and the hybrid hasn't tested any other charge. The valence-band top is the perfect cell's highest level, moved by r²SCAN's step from its k-point to the true top, and the gap of 7.2 eV is HSE06's by our DFT code.", "As the Fermi level rises through the gap, the defect's charge goes from +1 to −1. (+1/−1) lies 5.70 eV above the valence-band top and 1.51 eV below the conduction-band bottom. It takes more than one electron at once (negative U), and there the charge 0 lies 0.43 eV higher.", "Counting from the valence-band top, the study from r²SCAN's energies, in the same gap, has (+1/−1) at 5.62 eV.", "At a charge of +1, it has 4 O at 1.71 to 1.74 Å, where Be had 4 O at 1.61 to 1.64 Å. At a charge of −1, it has 4 O at 1.69 to 1.90 Å, where Be had 4 O at 1.61 to 1.64 Å, and lies 0.4 Å off the site, and one O atom has moved 1.9 Å off its site.", "At a charge of −1 at least one starting structure didn't settle, or rearranged the whole cell, and is left out.", "HSE06 often makes so wide a gap too narrow, by a few tenths of an eV or, in the widest, by over 2 eV, so levels may lie further from one edge or both than is given, and one just inside the true gap may be missed."], "on_the_method": {"known_error": "Twenty donors' levels were 0.13 eV from measured ones on average, but the eight deeper than 0.1 eV were 0.3 off and the worst 1.2."}}, "run_times": {"this_property": ["Our DFT code, r²SCAN single point (28 atoms, 24 k-points): 12 s on 4 vCPUs (AMD EPYC).", "Our DFT code, HSE06 single point (28 atoms, 16 k-points): 62 s on 16 vCPUs (AMD EPYC).", "Our DFT code, r²SCAN single point with band energies (28 atoms, 54 k-points, bands at 4 k-points): 21 s on 4 vCPUs (AMD EPYC).", "Our DFT code, r²SCAN DFPT Γ-point phonons, permittivity and Born charges with their ground state (28 atoms, 24 k-points, further k-points of its own for the field's response): 67 s on 16 vCPUs (AMD EPYC).", "pydefect, finite-size charge corrections, 13 runs: 2 to 3 s each on 4 vCPUs, summing to 27 s.", "Its runs, timed or not, include those on the perfect crystal, and the semilocal search for the defect's structures."]}}